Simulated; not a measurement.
{"formula": "CsCr(PO4)2", "space_group": "C2/m", "property": "band gap", "method": {"name": "HSE06, without phonons or spin–orbit coupling", "program": "dft", "known_error": "In our tests on 44 magnetic insulators of 3d metals, HSE06 missed the measured gap, mostly an edge of absorption, by 0.7 eV on average, and was usually too wide."}, "notes": ["The least direct gap is taken within one spin.", "HSE06 can hold up moments and open a false gap in a compound that is really a metal, as many with one d electron or a mixed valence are.", "Coordinates of k are in the reciprocal axes of the conventional cell.", "The remaining notes are on the crystal's structure and ground state.", "r²SCAN+U can choose the wrong magnetic order, or give one to a crystal that really has none."], "caution": "The crystal's structure or ground state is in some doubt; see the notes after the results.", "structure": {"cell": {"a": 8.085, "b": 5.123, "c": 8.772, "beta": 95.56}, "sites": [["Cs", "2a", 0, 0, 0], ["Cr", "2c", 0, 0, 0.5], ["P", "4i", 0.3714, 0, 0.6748], ["O", "4i", 0.2288, 0, 0.5432], ["O", "4i", 0.3197, 0, 0.8333], ["O", "8j", 0.0183, 0.2578, 0.3498]], "relaxed_in": "r²SCAN+U (U = 1 eV on Cr)", "starting_structure": "a calculated one from the Alexandria database"}, "values": {"band_gap_eV": 0.38, "gap_type": "indirect, but nearly direct", "valence_top_at": "zone-boundary point k = (1, 0, −0.5)", "conduction_bottom_at": "zone-boundary point k = (1, 0, 0)", "least_direct_gap_eV": 0.41, "least_direct_gap_at": "zone-boundary point k = (1, 0, 0)", "sizes_of_the_largest_moments_within_atomic_spheres_μB": {"Cr": 1.31}}, "ground_state": {"method": "r²SCAN+U", "program": "dft", "energy_above_hull_meV_per_atom": 99, "band_gap_eV": 0.0, "magnetic_order": "ferromagnetic", "kind_of_order_is_decided_in_this_method": false}, "notes_on_the_results": {"notes": ["Both edges belong to the majority spin.", "The remaining notes are on the crystal's structure and ground state.", "The magnetic order is undecided, since the lowest states are too close to rank with confidence.", "The crystal comes out as a metal with its U, which suits insulators: a U favours moments, and an order of charges or orbitals that would open a gap can be missed."]}, "run_times": {"this_property": ["HSE06 single point with band energies, 3 runs (12 atoms, 108 k-points, spin-polarised): from 58 s to 64 s (both of those: bands at 13 k-points) on 16 vCPUs (AMD EPYC), summing to 3.0 min.", "PBEsol+U single point, 6 runs (12 atoms, 18 k-points, spin-polarised): 6 to 17 s each on 4 vCPUs, summing to 55 s.", "PBEsol+U search for the lowest filling of the orbitals (12 atoms, 18 k-points, spin-polarised, light settings): 43 s on 4 vCPUs (AMD EPYC).", "Together these used 55 vCPU-minutes."]}}